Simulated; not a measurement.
{"formula": "NiPdCu3", "space_group": "P-1", "property": "Bader charges", "method": {"name": "r²SCAN, with Bader's analysis of the density", "program": "our DFT code", "known_error": "In our tests on over 100 crystals, our DFT code's and VASP's mean charges of an element differed by 0.01 e in the median, and by about 0.3 e at most, in perchlorates, where our DFT code's match a calculation with all the electrons."}, "notes": ["Sites are numbered by element in the order of the structure's list, and are given only where an element's atoms differ by 0.05 e or more.", "A Bader charge is not an oxidation state: in a salt it's usually smaller, and in an alloy it also counts how the atoms share the space.", "Our own script averages the atoms' charges, and gives any maximum of the density on a bond between two like atoms of a non-metal or metalloid to those atoms.", "Electrons between the atoms, as in an electride, count as an atom's unless the density has a maximum there."], "caution": "The crystal's structure or ground state is in some doubt; see the notes after the results.", "values": {"mean_charges_e": {"Ni": 0.02, "Pd": -0.35, "Cu": 0.11}, "charges_of_unlike_sites_e": {"Cu1": 0.11, "Cu2": 0.14, "Cu3": 0.09}, "mean_basin_volumes_Å3": {"Ni": 11.4, "Pd": 15.2, "Cu": 11.1}}, "structure": {"cell": {"a": 4.431, "b": 5.148, "c": 5.731, "alpha": 103.06, "beta": 97.8, "gamma": 105.81}, "sites": [["Ni", "2i", 0.1026, 0.452, 0.1863], ["Pd", "2i", 0.2831, 0.8423, 0.6008], ["Cu", "2i", 0.1048, 0.9473, 0.1888], ["Cu", "2i", 0.309, 0.3548, 0.6066], ["Cu", "2i", 0.5001, 0.7436, 0.9993]], "relaxed_in": "r²SCAN", "starting_structure": "a calculated one from the Alexandria database"}, "ground_state": {"method": "r²SCAN", "program": "our DFT code", "energy_above_hull_meV_per_atom": 66, "magnetic_order": "antiferromagnetic", "kind_of_order_is_decided_in_this_method": false}, "notes_on_the_results": {"notes": ["The remaining notes are on the crystal's structure and ground state.", "The magnetic order is undecided, since the lowest states are too close to rank with confidence. Only some starts reach its moments, and DFT often gives such a metal moments that the real one lacks, so this one's may not be real."]}, "run_times": {"this_property": ["Our DFT code, r²SCAN single point with Bader charges (20 atoms, 480 k-points, spin-polarised): 17 min on 16 vCPUs (Intel Xeon)."]}}